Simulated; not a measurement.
{"formula": "LiCd2IO6", "space_group": "R-3", "property": "orbital make-up of the electronic states", "method": {"name": "r²SCAN, with Löwdin's projections of the states", "program": "our DFT code", "known_error": "In our tests on 61 crystals, our DFT code and VASP agreed within 0.05 eV on a centre and 1 point on a share nine times in ten, but another choice of orbitals often changes a share by 10 to 60% of itself, and typically moves a centre by 0.1 eV, or by 0.3 for an early metal's d and 0.7 for a metal's p."}, "notes": ["Our DFT code projects the states on free atoms' orbitals, made orthogonal by Löwdin's method, and our own script averages over energy, so counts and shares are approximate.", "A shell's centre is the mean energy of the middle 80% of its filled states, over all its element's atoms, and its marks are the means around their 10% and 90% points. Its count includes its share of the bonds, so a formally empty shell has one too.", "What a shell has below the lowest energy that is counted, as in the 2s bands of N, O and F, is left out, so its count can be short.", "In our tests against measurement (in arXiv:1505.05245 and arXiv:2007.11150), r²SCAN put the d states of Zn and Cd 1.6 to 3.2 eV too high.", "Energies are from the valence-band top, and states are counted down to −12 eV, or −17 for Cd 4d. A shell may have gaps between its marks, so its centre is a mean and needn't be a level. Weight in a distant band can pull a mark far out, and the centre too.", "The shares of the highest filled and the lowest empty state are means over any states that are degenerate with them. Those within 0.3 eV can differ, since a flatter band nearby can outweigh that state.", "These states are calculated without spin–orbit coupling, which would split I 5p.", "The remaining notes are on the crystal's structure and ground state.", "The gap of an oxide of Zn, Cd, In or tetravalent Sn in r²SCAN is often half the real one."], "caution": "Some of these results are doubtful; see the notes after them.", "values": {"filled_shells": {"Cd 4d": {"electrons_per_atom": 9.9, "centre_eV": -6.34, "lower_mark_eV": -7.0, "upper_mark_eV": -4.7}, "I 5p": {"electrons_per_atom": 1.4, "centre_eV": -6.03, "lower_mark_eV": -7.2, "upper_mark_eV": -4.6}, "O 2p": {"electrons_per_atom": 5.1, "centre_eV": -2.32, "lower_mark_eV": -6.2, "upper_mark_eV": -0.4}}, "shares_within_0.3_eV_of_the_valence_band_top_percent": {"O 2p": 95, "Cd 4d": 4, "the rest": 1}, "shares_within_0.3_eV_of_the_conduction_band_bottom_percent": {"O 2p": 26, "the rest": 74}, "shares_of_the_highest_filled_state_percent": {"O 2p": 94, "Cd 4d": 5, "the rest": 1}, "shares_of_the_lowest_empty_state_percent": {"O 2p": 21, "the rest": 78}}, "structure": {"cell": {"a": 5.468, "c": 13.473}, "sites": [["Li", "3a", 0, 0, 0], ["Cd", "6c", 0, 0, 0.2585], ["I", "3b", 0, 0, 0.5], ["O", "18f", 0.0304, 0.4159, 0.2478]], "relaxed_in": "r²SCAN", "starting_structure": "a calculated one from the Alexandria database"}, "ground_state": {"method": "r²SCAN", "program": "our DFT code", "energy_above_hull_meV_per_atom": 0, "magnetic_order": "none"}, "notes_on_the_results": {"notes": ["The rest of the states lies in shells that aren't named, such as most elements' outer s, or in no orbital, as between the atoms. At the conduction-band bottom it is so large that the named shells are a poor description. Most metals' empty p shells aren't projected on, so their neighbours' counts and shares take in part of that weight."]}, "run_times": {"this_property": ["Our DFT code, r²SCAN single point with density of states (10 atoms, 6×6×6 k-mesh, 13×13×13 k-mesh for the density of states): 18 s on 16 vCPUs (Intel Xeon)."]}}